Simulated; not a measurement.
{"material": "Two layers of GaS, parallel, under a vertical pressure of 8 GPa", "series": ["Two layers of GaS, parallel: the vertical pressure changes"], "method": "Plane-wave PAW DFT in VASP, with static nuclei and a dipole correction, for a free-standing stack. It's relaxed in r²SCAN+rVV10 at 480 eV and 12×12 k-points, and again in each of rev-vdW-DF2, optB86b-vdW and LDA, on that method's own lattice. The lattice is the lone layer's. HSE06-D3(BJ) gives single points on the r²SCAN+rVV10 structures, at 350 eV and 9×9 k-points. Levels are generalised Kohn–Sham ones, on the mesh and the lines of symmetry, or for HSE06 on its mesh and at the main method's edges and valleys. Spin–orbit coupling is left out unless it's named, and starts with spin were tried in r²SCAN+rVV10. Each layer's type of structure is assumed, and it may never have been made in that form. The whole upper layer is shifted along the cell's long diagonal, and at each shift only its mean place in the plane is held. Each stacking keeps its symmetry, which in the hollows is threefold. Barriers and stresses are read from a Fourier series through those energies and slopes. The pressure is a constant force on the outermost atoms, whose work the energies include. Real bilayers switch by moving their walls, so the barrier gives no coercive field. The FFT grids are set by hand, so that compared runs share them, and VASP warns wherever one is under its accurate size.", "definitions": "In the eclipsed stacking the facing anions lie over each other, and the hollow ones are a third and two thirds of the cell's long diagonal from it. A stacking's letters are its planes' sites from the bottom, with capitals for the anions and a space between layers. Two layers are parallel if the sites run the same way from the first plane of each to its second. The binding energy is against the layers alone on the same lattice, per area of one interface, and a spacing is between the facing planes of atoms. The potential's step is the electrostatic potential in the vacuum above less that below, and so is positive where the dipole points up. An electron's vacuum level is that much higher below than above. The polarisation is the dipole per area, which is ε₀ times the step. The moved electrons are those that cross the middle of a gap as the layers are put together.", "known_errors": ["Against measurements, r²SCAN+rVV10's mean absolute error, as a share of their mean, is 16% for the steps of BN's and four dichalcogenides' parallel stacks of 2 to 6 layers (chiefly Wang et al., arXiv:2108.07659, and Cao et al., arXiv:2407.20303; 14 values, mostly too low; 18% in changes between like cases, with 13 of 16 the right way; mark met); 2.8% for a BN bilayer's steps up to 1.7 GPa (arXiv:2609.30491; 5 values, mostly too high; 13% in changes between like cases, with 10 of 10 the right way; mark met); 6% for the splittings at K between the layers of WSe₂ (2 values; 36% in changes between like cases, with 1 of 1 the right way; mark met); 7% for bilayers' shear modes (10 values, mostly too low; 29% in changes between like cases, with 4 of 4 the right way; mark met); 6% for their breathing modes (7 values, mostly too low; 48% in changes between like cases, with 5 of 5 the right way; mark met); 51% for a shear wall's width in WS₂ (Weston et al., arXiv:1911.12664, who don't define it; 1 value, too high; mark missed); 0.3% for hexagonal layers' lattice constants, against their bulk crystals' (11 values, mostly too high; 2.2% in changes between like cases, with 53 of 53 the right way; mark met); 1.6% for the distances between layers' middles, against their bulk crystals' (13 values, mostly too high; 3.4% in changes between like cases, with 67 of 67 the right way; mark met). The marks are our own, and were set beforehand.", "Barriers and binding energies weren't checked against measurements. In an early sample of these bilayers, the bridge's energy differs from the RPA's by 6% (40 cases, and 30% at worst) in r²SCAN+rVV10, and by 77% (40 cases, mostly above, and 124% at worst) in HSE06-D3(BJ). Neither the RPA nor HSE06-D3(BJ) has its own spacings, on which that energy depends steeply.", "The LDA has no long-range dispersion. Its binding energies in an early sample of bilayers differ from r²SCAN+rVV10's by 34% (144 cases, mostly below, and 50% at worst).", "In an early sample, Quantum ESPRESSO differs from VASP by 7% (47 cases, mostly below, and at worst −9.9 against +1.9 mV) in the step, and 11% (56 cases, mostly below, and 18% at worst) in the bridge's energy. Each such percentage is the sum of the differences' sizes over the sum of the values'. A later case can differ by more than the sample's worst.", "A Janus layer's own step differs between the codes through Quantum ESPRESSO's potentials, which were made for PBE. In one MoSSe layer its step is 11% under VASP's with PseudoDojo's and 5% over with SG15's, while harder potentials move VASP's by under 2%.", "Band edges and gaps weren't checked against measurements. These methods' gaps, HSE06's included, are usually under a free layer's quasiparticle gap."], "layers_from_the_bottom": [{"layer": "GaS", "structure": "of GaSe's type", "r²SCAN+rVV10": {"own_lattice_constant_A": 3.576, "strain_percent": 0.0, "size_of_its_own_step_V": 0.0}}], "symmetry": "The two hollow stackings are each other's mirror images, with the same energy and opposite dipoles. So only the first is listed, and the bridge and the eclipsed stacking have no vertical dipole.", "lattice_constant_A": {"r²SCAN+rVV10": 3.576, "rev-vdW-DF2": 3.6, "optB86b-vdW": 3.592, "LDA": 3.532}, "stackings": {"first hollow": {"sites": "AbbA BccB", "spacing_A": {"r²SCAN+rVV10": 2.57, "rev-vdW-DF2": 2.499, "optB86b-vdW": 2.501, "LDA": 2.435}, "potential's_step_mV": {"r²SCAN+rVV10": -37.2, "rev-vdW-DF2": -44.2, "optB86b-vdW": -44.8, "LDA": -60.9, "HSE06-D3(BJ)": -28.2}, "upward_force_left_on_the_upper_layer_eV_per_A_per_cell": {"HSE06-D3(BJ)": -0.14}, "electrons_moved_up_1e12_per_cm2": {"r²SCAN+rVV10": [2.23]}, "rise_of_the_mean_potential_at_the_atoms_between_the_layers_mV": {"r²SCAN+rVV10": -36.2, "rev-vdW-DF2": -42.9, "rev-vdW-DF2 with spin–orbit coupling": -42.9, "optB86b-vdW": -43.4, "LDA": -61.0, "HSE06": -26.5}, "shear_mode_of_rigid_layers_per_cm": {"r²SCAN+rVV10": 36.5, "rev-vdW-DF2": 37.4, "optB86b-vdW": 37.4, "LDA": 39.1}, "breathing_mode_of_rigid_layers_per_cm": {"r²SCAN+rVV10": 67.0, "rev-vdW-DF2": 66.8, "optB86b-vdW": 66.9, "LDA": 68.5}, "gap_eV": {"r²SCAN+rVV10": 1.888, "rev-vdW-DF2": 1.615, "rev-vdW-DF2 with spin–orbit coupling": 1.613, "optB86b-vdW": 1.636, "LDA": 1.474, "HSE06": 2.352}, "valence_and_conduction_edges_against_the_vacuum_above_eV": {"r²SCAN+rVV10": [-5.753, -3.865], "rev-vdW-DF2": [-5.744, -4.129], "rev-vdW-DF2 with spin–orbit coupling": [-5.742, -4.129], "optB86b-vdW": [-5.712, -4.076], "LDA": [-5.655, -4.182], "HSE06": [-6.038, -3.685]}, "their_places": {"r²SCAN+rVV10": ["0.10 of the way from Γ to K, with 50% and 50% on the layers from the bottom", "M, with 43% and 57% on the layers from the bottom"], "rev-vdW-DF2 with spin–orbit coupling": ["0.17 of the way from Γ to M, with 50% and 50% on the layers from the bottom", "M, with 47% and 53% on the layers from the bottom"], "HSE06": ["0.12 of the way from Γ to M, with 50% and 50% on the layers from the bottom", "M, with 43% and 57% on the layers from the bottom"]}}, "bridge": {"sites": "midway between the hollows", "energy_over_the_first_hollow_meV_per_cell": {"r²SCAN+rVV10": 70.02, "LDA": 76.33, "HSE06-D3(BJ)": 78.3}, "spacing_A": {"r²SCAN+rVV10": 2.671, "LDA": 2.546}, "upward_force_left_on_the_upper_layer_eV_per_A_per_cell": {"HSE06-D3(BJ)": -0.129}}, "eclipsed": {"sites": "AbbA AbbA", "energy_over_the_first_hollow_meV_per_cell": {"r²SCAN+rVV10": 388.13, "rev-vdW-DF2": 401.14, "optB86b-vdW": 399.64, "LDA": 397.57, "HSE06-D3(BJ)": 420.69}, "spacing_A": {"r²SCAN+rVV10": 3.159, "rev-vdW-DF2": 3.114, "optB86b-vdW": 3.114, "LDA": 3.073}, "upward_force_left_on_the_upper_layer_eV_per_A_per_cell": {"HSE06-D3(BJ)": -0.117}}}, "sliding_between_the_hollows": {"change_in_the_step_from_the_first_to_the_second_mV": {"r²SCAN+rVV10": 74.4, "rev-vdW-DF2": 88.4, "optB86b-vdW": 89.7, "LDA": 121.7, "HSE06-D3(BJ)": 56.4}, "half_the_change_in_polarisation_pC_per_m": {"r²SCAN+rVV10": 0.329, "rev-vdW-DF2": 0.391, "optB86b-vdW": 0.397, "LDA": 0.539, "HSE06-D3(BJ)": 0.25}, "methods_agree_on_that_change's_sign": "yes", "barrier_from_the_lower_hollow_meV_per_cell": {"r²SCAN+rVV10": 70.02, "LDA": 76.33}, "barrier_from_the_lower_hollow_meV_per_A2": {"r²SCAN+rVV10": 6.321, "LDA": 7.065}, "largest_shear_stress_out_of_the_lower_hollow_MPa": {"r²SCAN+rVV10": 1520.0, "rev-vdW-DF2": 1576.0, "optB86b-vdW": 1578.0, "LDA": 1730.0}}, "lone_wall_between_opposite_domains": {"model": "These are worked out from each method's sliding curve and the layer's stiffness, by the continuum Frenkel–Kontorova model of two flat sheets that share the strain, and not from a cell with a wall in it. A shear wall runs along the slip, and a tensile one across it. The width is the slip over its steepest gradient.", "layer's_C11_and_C12_N_per_m": {"r²SCAN+rVV10": [97.3, 22.9], "rev-vdW-DF2": [85.2, 19.5], "optB86b-vdW": [86.4, 20.1], "LDA": [94.0, 22.5]}, "shear_wall's_energy_eV_per_nm": {"r²SCAN+rVV10": 1.63, "rev-vdW-DF2": 1.564, "optB86b-vdW": 1.567, "LDA": 1.666}, "shear_wall's_width_nm": {"r²SCAN+rVV10": 1.98, "rev-vdW-DF2": 1.84, "optB86b-vdW": 1.84, "LDA": 1.81}, "tensile_wall's_energy_eV_per_nm": {"r²SCAN+rVV10": 2.635, "rev-vdW-DF2": 2.519, "optB86b-vdW": 2.529, "LDA": 2.702}, "tensile_wall's_width_nm": {"r²SCAN+rVV10": 3.2, "rev-vdW-DF2": 2.96, "optB86b-vdW": 2.97, "LDA": 2.94}}, "r²SCAN+rVV10_along_the_long_diagonal": {"shift_from_the_eclipsed_stacking_A": [0.0, 1.032, 2.065, 2.581, 3.097], "energy_meV_per_cell": [388.13, 209.17, 0.0, 37.13, 70.02], "spacing_A": [3.159, 2.844, 2.57, 2.621, 2.671], "potential's_step_mV": [0.0, -10.3, -37.2, -26.8, 0.0]}, "r²SCAN+rVV10_structure_in_the_first_hollow": {"cell_A": [[3.0972, -1.7882, 0.0], [3.0972, 1.7882, 0.0], [0.0, 0.0, 27.0]], "fractional_positions": {"S": "0.0000 0.0000 0.2885; 0.0000 0.0000 0.4525; 0.3333 0.3333 0.5477; 0.3333 0.3333 0.7114", "Ga": "0.3333 0.3333 0.3263; 0.3333 0.3333 0.4143; 0.6667 0.6667 0.5857; 0.6667 0.6667 0.6736"}}, "run_times": ["r²SCAN+rVV10 relaxation in VASP, 3 runs (4 atoms): 155 to 464 s each on 8 vCPUs (AMD EPYC).", "r²SCAN+rVV10 relaxation in VASP, 4 runs (4 to 8 atoms): 309 to 1,089 s each on 16 vCPUs (AMD EPYC, Intel Xeon).", "r²SCAN+rVV10 relaxation in VASP, 4 runs (8 atoms): 531 to 1,123 s each on 32 vCPUs (AMD EPYC, Intel Xeon).", "r²SCAN+rVV10 single point and bands in VASP (8 atoms): 349 s on 32 vCPUs (AMD EPYC).", "r²SCAN+rVV10 single points in VASP (8 atoms): 849 s on 16 vCPUs (AMD EPYC).", "rev-vdW-DF2 relaxation in VASP, 6 runs (4 to 8 atoms): 71 to 685 s each on 8 vCPUs (AMD EPYC, Intel Xeon).", "rev-vdW-DF2 relaxation in VASP, 3 runs (8 atoms): 728 to 878 s each on 16 vCPUs (AMD EPYC, Intel Xeon).", "rev-vdW-DF2 single point and bands in VASP (8 atoms): 97 s on 16 vCPUs (AMD EPYC).", "rev-vdW-DF2 single point and bands with spin–orbit coupling in VASP (8 atoms): 691 s on 32 vCPUs (AMD EPYC).", "rev-vdW-DF2 single points in VASP (8 atoms): 630 s on 8 vCPUs (AMD EPYC).", "optB86b-vdW relaxation in VASP, 6 runs (4 to 8 atoms): 134 to 585 s each on 8 vCPUs (AMD EPYC, Intel Xeon).", "optB86b-vdW relaxation in VASP, 3 runs (8 atoms): 544 to 606 s each on 16 vCPUs (AMD EPYC, Intel Xeon).", "optB86b-vdW single point and bands in VASP (8 atoms): 195 s on 16 vCPUs (AMD EPYC).", "optB86b-vdW single points in VASP (8 atoms): 530 s on 8 vCPUs (AMD EPYC).", "LDA relaxation in VASP, 6 runs (4 to 8 atoms): 32 to 590 s each on 8 vCPUs (AMD EPYC, Intel Xeon).", "LDA relaxation in VASP, 3 runs (8 atoms): 444 to 739 s each on 16 vCPUs (AMD EPYC, Intel Xeon).", "LDA single point and bands in VASP (8 atoms): 162 s on 16 vCPUs (AMD EPYC).", "LDA single points in VASP (8 atoms): 465 s on 8 vCPUs (AMD EPYC).", "HSE06-D3(BJ) single point in VASP, 3 runs (8 atoms): 1,348 to 2,969 s each on 32 vCPUs (AMD EPYC, Intel Xeon).", "r²SCAN+rVV10 single points with spin in VASP (8 atoms): 1,332 s on 16 vCPUs (AMD EPYC).", "r²SCAN+rVV10 single points of the layers, together and alone, in VASP (8 atoms): 459 s on 16 vCPUs (Intel Xeon)."]}